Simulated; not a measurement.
{"formula": "Sc2C", "space_group": "P-3m1", "property": "surface energy and work function", "of": {"face": "(0 1 -1 3)", "termination": "half a plane of Sc, with half a plane of C at 0.51 Å, half a plane of Sc at 1.01 Å and Sc at 1.57 Å beneath it as cut"}, "method": {"name": "r²SCAN on a slab", "program": "dft", "known_error": "In our r²SCAN tests on four faces of Fe and Ni, work functions were 0.25 to 1.0 eV too low, and Fe's mean surface energy matched measurement; other magnets' are untested."}, "notes": ["The slab was started in the crystal's magnetic order, and no other was tried at the face.", "The surface stress is rough: in our test on one face of a metal, it went from 0.8 to 1.9 N/m with the mesh and the thickness.", "The cut isn't flat, but goes round some atoms.", "The cut breaks 37.7 Sc–Sc (3.12 to 3.70 Å) and 5.8 Sc–C (2.28 Å) bonds per nm², for the two new faces together.", "The slab is bare and stoichiometric. A learned potential (PET-OMat) chose its cut and starting positions, from which r²SCAN relaxed it. A reconstruction may have been missed, and no other thickness was tried.", "The remaining notes are on the crystal's structure and ground state.", "A real form can lie above another if it is made at high pressure or temperature. DFT can also misrank two forms, as r²SCAN puts rutile above anatase, and hcp Co above bcc."], "caution": "Some of these results are doubtful; see the notes after them.", "values": {"surface_energy_J_per_m2": 1.21, "work_function_eV": 3.31, "tensile_surface_stress_averaged_over_directions_N_per_m": 1.0, "outer_atoms_move_out_from_slab_middle_A": {"Sc": -0.14}}, "structure": {"cell": {"a": 3.338, "c": 5.611}, "sites": [["Sc", "2d", "1/3", "2/3", 0.2185], ["C", "1a", 0, 0, 0]], "relaxed_in": "r²SCAN", "starting_structure": "a calculated one from the Materials Project", "slab": {"atoms": 42, "thickness_A": 11.0, "surface_cell": {"a": 3.34, "b": 20.66, "gamma": 90.0}}}, "ground_state": {"method": "r²SCAN", "program": "dft", "energy_above_hull_meV_per_atom": 25, "magnetic_order": "antiferromagnetic"}, "notes_on_the_results": {"notes": ["The final run leaves forces of up to 0.29 eV/Å, so the slab isn't fully relaxed.", "The final run lies 0.02 J/m² above the end of the relaxation, so it may be in another state of its spins or orbitals, in which the atoms weren't relaxed.", "Another cut of this face gives 1.2 J/m².", "The remaining notes are on the crystal's structure and ground state.", "The crystal lies 25 meV per atom above another structure of this formula, one built by analogy with a form of Lu₂C, in space group R-3m.", "Only some starts reach its moments, and DFT often gives such a metal moments that the real one lacks, so this one's may not be real."]}, "run_times": {"this_property": ["The learned potential PET-OMat, first guess at the structure, which DFT may not use (6 atoms): 8 s on 4 vCPUs (Intel Xeon).", "The learned potential PET-OMat, screening and relaxations of candidate slabs, 2 runs (at most 96 atoms): 84 s (12 faces) and 86 s (1 face) on 16 vCPUs.", "r²SCAN relaxation in a fixed cell, 3 runs (spin-polarised, cell with vacuum): from 1.8 min (6 atoms, 121 k-points, 7 steps) to 76 min (42 atoms, 22 k-points, 16 steps) on 16 vCPUs, summing to 1.8 h.", "r²SCAN single point (6 atoms, 289 k-points, spin-polarised, cell with vacuum): 52 s on 4 vCPUs (AMD EPYC).", "r²SCAN single point, 4 runs (spin-polarised): from 17 s (6 atoms, 1,734 k-points) to 12 min (42 atoms, 51 k-points, cell with vacuum) on 16 vCPUs, summing to 23 min.", "Together these used 35 vCPU-hours.", "These runs were for 3 cuts of its faces together."]}}